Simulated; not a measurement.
{"formula": "Zr3CrMn8", "space_group": "P1", "property": "magnetic ground state among collinear orders", "method": {"name": "r²SCAN", "program": "dft", "known_error": "On metals of V to Ni other than oxides and halides in our tests, it told rightly whether a magnet has a net moment or is an antiferromagnet in 82 of 96, made strong magnets' net moments 14% too large on average, and gave moments to 13 of 22 that have no magnetic order. Its competing phases and elements may have used any of our builds. Put on one zero, their energies agreed within 0.13 meV per atom in nine of ten, but about one magnetic run in fifty ended in another state."}, "notes": ["The moments are spins alone, and a site's is that within a sphere whose radius is about 0.4 of its atom's shortest bond.", "A label such as Zr2 counts that element's sites, in the structure's order.", "The polarisation is averaged over about 0.1 eV.", "Moments that are too large can reverse the polarisation's sign, as they do in iron.", "r²SCAN puts the magnetic metals Cr, Fe and Co too low in energy beside many of their compounds, so one that has been made can seem unstable, most of all where that element is among its competing phases.", "In our tests r²SCAN made most magnetic metals' net moments too large, a few by over half. A weak moment can be several times too large, and even a large one may not be real.", "r²SCAN's large moments on Mn made several metals' volumes over 5% too large in our tests."], "caution": "Some of these results are doubtful; see the notes after them.", "structure": {"cell": {"a": 5.105, "b": 5.184, "c": 8.918, "alpha": 73.41, "beta": 73.48, "gamma": 60.54}, "sites": [["Zr", "1a", 0, 0, 0], ["Zr", "1a", 0.1316, 0.1234, 0.6238], ["Zr", "1a", 0.6216, 0.6283, 0.1356], ["Cr", "1a", 0.5038, 0.496, 0.507], ["Mn", "1a", 0.0707, 0.5764, 0.3211], ["Mn", "1a", 0.0805, 0.0787, 0.3164], ["Mn", "1a", 0.0928, 0.5472, 0.8144], ["Mn", "1a", 0.3106, 0.3163, 0.066], ["Mn", "1a", 0.577, 0.0791, 0.3233], ["Mn", "1a", 0.5807, 0.054, 0.8121], ["Mn", "1a", 0.5884, 0.5541, 0.8066], ["Mn", "1a", 0.8218, 0.8121, 0.565]], "relaxed_in": "r²SCAN", "starting_structure": "a calculated one from the Alexandria database"}, "values": {"magnetic_order": "ferrimagnetic", "kind_of_order_is_decided_in_this_method": false, "net_moment_μB_per_formula_unit": 2.06, "magnetisation_T": 0.12, "site_moments_μB": {"Zr2": 0.1, "Zr1": -0.53, "Zr3": -0.45, "Cr": -3.45, "Mn8": -3.26, "Mn4": 3.32, "Mn2": -3.17, "Mn5": 3.35, "Mn1": 3.34, "Mn7": 3.28, "Mn3": -3.24, "Mn6": 3.3}, "spin_polarisation_at_fermi_level_percent": 16, "list_of_orders": [{"order": "spins opposed in 5/6 of the Mn–Mn pairs at 2.52 Å, 1/3 at 2.58 Å, 1/6 at 2.61 Å, 1/3 at 2.64 Å and 1/3 at 4.30 Å", "energy_meV_per_magnetic_atom": -7.4}, {"order": "spins opposed in all of the Mn–Mn pairs at 2.52 Å, none at 2.58 Å, all at 2.61 Å, none at 2.64 Å and none at 4.30 Å", "energy_meV_per_magnetic_atom": -0.2}, {"order": "spins opposed in all of the Mn–Mn pairs at 2.52 Å, none at 2.58 Å, none at 2.61 Å, none at 2.64 Å and none at 4.30 Å", "energy_meV_per_magnetic_atom": 0}, {"order": "the ground state's order (spins opposed in 2/3 of the Mn–Mn pairs at 2.52 Å, 2/3 at 2.58 Å, 1/3 at 2.61 Å, 2/3 at 2.64 Å and 1/3 at 4.30 Å)", "energy_meV_per_magnetic_atom": 4.2}, {"order": "Cr opposed to Mn", "energy_meV_per_magnetic_atom": 55}]}, "ground_state": {"method": "r²SCAN", "program": "dft", "energy_above_hull_meV_per_atom": 81}, "notes_on_the_results": {"notes": ["By their coarse meshes of k-points, the list's energies can be several meV off.", "The crystal's relaxation began in space group R3m with 12 atoms in the primitive cell, and didn't keep that symmetry.", "The magnetic order is undecided, since the lowest states are too close to rank with confidence. One of them has a net moment of 2.7 μB per formula unit, and the values are for another. Spins are opposed in all of the Mn2–Mn4 pairs at 2.50 Å and in all of the Mn5–Mn8 pairs at 2.50 Å.", "This is the lowest state found from 77 collinear starts. The list's distances and energies, per Cr or Mn atom, are from rougher runs with fewer k-points, on the structure relaxed from parallel spins. With the two compared states relaxed and with the full k-points, this state lies 24 meV per Cr or Mn atom below the state that parallel spins led to. The order that is lowest in the list ends 3.7 meV per Cr or Mn atom above this one. Some spins of a parallel start turned over by themselves, so there is no relaxed parallel state to compare with. The list leaves out further states, from +7.0 up.", "This order ends lower than in the list, after a relaxation that strains the crystal by up to 2.2% and shifts atoms by up to 0.12 Å."]}}